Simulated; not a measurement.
{"formula": "TiWO4", "space_group": "Cmmm", "property": "a calculation that gave no result", "of": {"calculation": "magnetocrystalline anisotropy", "settings": {"functional": "r2SCAN", "self-consistent": false}}, "method": {"name": "magnetocrystalline anisotropy, for the crystal as relaxed in r²SCAN+U (U = 1.4 eV on Ti and 3 eV on W)", "program": "dft"}, "notes": ["The remaining notes are on the crystal's structure and ground state.", "The gap in r²SCAN+U may be too narrow, but a U on Mo or W can also open a gap in a crystal that is really a metal.", "The magnetic orders were compared without spin–orbit coupling, which is strong on W, and can change which is lowest.", "r²SCAN+U can choose the wrong magnetic order, or give one to a crystal that really has none."], "caution": "The crystal's structure or ground state is in some doubt; see the notes after the results.", "structure": {"cell": {"a": 6.565, "b": 6.678, "c": 3.023}, "sites": [["Ti", "2a", 0, 0, 0], ["W", "2c", 0.5, 0, 0.5], ["O", "4h", 0.195, 0, 0.5], ["O", "4i", 0, 0.2913, 0]], "relaxed_in": "r²SCAN+U (U = 1.4 eV on Ti and 3 eV on W)", "starting_structure": "a calculated one from the Alexandria database"}, "ground_state": {"method": "r²SCAN+U", "program": "dft", "energy_above_hull_meV_per_atom": 19, "magnetic_order": "antiferromagnetic"}, "notes_on_the_results": {"notes": ["The anisotropy is not settled, since r²SCAN loses the gap that the crystal has in its ground state; and since the spins' response to spin–orbit coupling could not be solved in second variation. The finest k-mesh has 162 points, with a smearing of 0.1 eV.", "The remaining notes are on the crystal's structure and ground state.", "Another structure of this formula, one from the Materials Project in space group P2/m, lies 6 meV per atom below the crystal.", "In rougher runs, whose k-points may differ, another magnetic order has nearly the lowest one's energy, and a gap in r²SCAN+U that is about 0.4 eV narrower.", "Against the structure on which the magnetic orders were first compared, the lowest one's relaxation strains the crystal by up to 2.9% and shifts atoms by up to 0.04 Å.", "A U works against bonds between atoms of Mo or W, and favours moments in their place: in our tests with r²SCAN, it removed the pairs of MoO₂'s measured structure, and took the real La₂Mo₂O₇ from 9 to 67 meV per atom above the hull. Here such atoms have moments and lie near enough to bond, so those moments, the structure and any gap may be false, and the crystal may seem more stable than it is."]}, "run_times": {"this_calculation": ["r²SCAN single point with force-theorem magnetic anisotropy, stopped by an error (24 atoms, 48 k-points, spin-polarised): 39 s on 16 vCPUs (AMD EPYC).", "r²SCAN single point, 2 runs (24 atoms, 48 k-points, spin-polarised): 60 to 75 s each on 4 vCPUs (AMD EPYC).", "r²SCAN single point, 2 runs (24 atoms, 162 k-points, spin-polarised): 40 to 52 s each on 16 vCPUs (AMD EPYC).", "pymatgen, Ewald sums of magnetic dipoles: 1 s on 4 vCPUs (AMD EPYC).", "Together these used 44 vCPU-minutes."]}}